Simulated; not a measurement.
{"formula": "Sc3MgN", "space_group": "Pm-3m", "property": "plasma frequency and Fermi velocity", "method": {"name": "r²SCAN", "program": "The DFT code and BoltzTraP2 26.3.1", "known_error": "In our tests on 28 metals, its plasma frequencies missed the measured ones by 13% in the median and were mostly too high, most of all in the magnets Fe and FeSn, at 1.7 and 2.6 times the measured."}, "notes": ["BoltzTraP2 interpolated the bands from 110 irreducible k-points. The sums over the Fermi surface are at 300 K, without spin–orbit coupling. The plasma frequency is Drude's, unscreened. All electrons are taken to have one mean free path λ, which isn't calculated. Correlations that make electrons heavier are left out."], "values": {"plasma_frequency_eV": 1.24, "rms_fermi_velocity_1e5_m_per_s": 1.13, "resistivity_times_mean_free_path_1e-16_ohm_m2": 43.6}, "structure": {"cell": {"a": 4.512}, "sites": [["Sc", "3c", 0, 0.5, 0.5], ["Mg", "1a", 0, 0, 0], ["N", "1b", 0.5, 0.5, 0.5]], "relaxed_in": "r²SCAN", "starting_structure": "a calculated one, made by putting other elements into a structure from the Materials Project or the Crystallography Open Database and relaxing it with the learned potential PET-OMat"}, "ground_state": {"method": "r²SCAN", "program": "dft", "energy_above_hull_meV_per_atom": 0, "magnetic_order": "none"}, "run_times": {"this_property": ["r²SCAN single point with band energies, 3 runs (5 atoms, 500 k-points): from 7 s (bands at 44 k-points) to 9 s (bands at 320 k-points) on 4 vCPUs (AMD EPYC), summing to 24 s.", "BoltzTraP2, band interpolation and Boltzmann transport, 2 runs (5 atoms, 5 bands): 4 s (44 irreducible k-points) and 4 s (110 irreducible k-points) on 4 vCPUs (AMD EPYC).", "Together these used 2.1 vCPU-minutes."]}}